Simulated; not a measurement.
{"formula": "Mg2Pd4Ag3", "space_group": "C2/m", "property": "plasma frequency and Fermi velocity", "method": {"name": "r²SCAN", "program": "The DFT code and BoltzTraP2 26.3.1", "known_error": "In our tests on 28 metals, its plasma frequencies missed the measured ones by 13% in the median and were mostly too high, most of all in the magnets Fe and FeSn, at 1.7 and 2.6 times the measured."}, "notes": ["BoltzTraP2 interpolated the bands from 2921 irreducible k-points. The sums over the Fermi surface are at 300 K, without spin–orbit coupling. The plasma frequency is Drude's, unscreened. All electrons are taken to have one mean free path λ, which isn't calculated. Correlations that make electrons heavier are left out."], "structure": {"cell": {"a": 8.716, "b": 4.056, "c": 8.461, "beta": 105.46}, "sites": [["Mg", "4i", 0.3314, 0, 0.7862], ["Pd", "4i", 0.003, 0, 0.332], ["Pd", "4i", 0.3346, 0, 0.113], ["Ag", "2a", 0, 0, 0], ["Ag", "4i", 0.336, 0, 0.4456]], "relaxed_in": "r²SCAN", "starting_structure": "a calculated one from the Alexandria database"}, "values": {"plasma_frequency_eV": 5.79, "rms_fermi_velocity_1e5_m_per_s": 8.68, "resistivity_times_mean_free_path_1e-16_ohm_m2": 13.6, "lowest_plasma_frequency_eV": 5.09, "highest_plasma_frequency_eV": 6.54, "resistivity_times_mean_free_path_along_best_axis_1e-16_ohm_m2": 11.3, "resistivity_times_mean_free_path_along_worst_axis_1e-16_ohm_m2": 16.9}, "ground_state": {"method": "r²SCAN", "program": "dft", "energy_above_hull_meV_per_atom": 34, "magnetic_order": "none"}, "notes_on_the_results": {"notes": ["The plasma frequency is 6.54 eV at 9° from [10−1], 5.65 at 11° from [101] and 5.09 along b, with a root mean square of 5.79. On their own k-mesh, these sums have 0.27 states per eV and atom at the Fermi level.", "The resistivity times λ is 11.3 × 10⁻¹⁶ Ω m² along [10−1], 13.8 at 3° from [101] and 16.9 along b, with a harmonic mean of 13.6."]}, "run_times": {"this_property": ["r²SCAN single point with band energies, 10 runs (9 atoms, 300 k-points): from 19 s (bands at 320 k-points) to 52 s (bands at 974 k-points) on 16 vCPUs (Intel Xeon), summing to 4.9 min.", "BoltzTraP2, band interpolation and Boltzmann transport, 4 runs (9 atoms, 6 bands): from 14 s (1,214 irreducible k-points) to 46 s (2,921 irreducible k-points) on 4 vCPUs (AMD EPYC), summing to 95 s.", "Together these used 85 vCPU-minutes."]}}